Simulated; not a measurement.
{"formula": "Ni3Au2In2", "space_group": "R-3m", "property": "Bader charges", "method": {"name": "r²SCAN, with Bader's analysis of the density", "program": "our DFT code", "known_error": "In our tests on over 100 crystals, our DFT code's and VASP's mean charges of an element differed by 0.01 e in the median, and by about 0.3 e at most, in perchlorates, where our DFT code's match a calculation with all the electrons."}, "notes": ["A Bader charge is not an oxidation state: in a salt it's usually smaller, and in an alloy it also counts how the atoms share the space.", "Our own script averages the atoms' charges, and gives any maximum of the density on a bond between two like atoms of a non-metal or metalloid to those atoms.", "Electrons between the atoms, as in an electride, count as an atom's unless the density has a maximum there.", "The values leave out spin–orbit coupling."], "structure": {"cell": {"a": 4.342, "c": 20.233}, "sites": [["Ni", "3a", 0, 0, 0], ["Ni", "6c", 0, 0, 0.2589], ["Au", "6c", 0, 0, 0.1301], ["In", "6c", 0, 0, 0.3897]], "relaxed_in": "r²SCAN", "starting_structure": "a calculated one from the Alexandria database"}, "values": {"mean_charges_e": {"Ni": -0.09, "Au": -0.45, "In": 0.59}, "mean_basin_volumes_Å3": {"Ni": 12.4, "Au": 20.4, "In": 16.0}}, "ground_state": {"method": "r²SCAN", "program": "our DFT code", "energy_above_hull_meV_per_atom": 108, "magnetic_order": "none"}, "run_times": {"this_property": ["Our DFT code, r²SCAN single point with Bader charges (7 atoms, 864 k-points): 19 s on 4 vCPUs (AMD EPYC)."]}}